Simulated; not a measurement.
{"formula": "Zr4Ru5In", "space_group": "P4/mmm", "property": "orbital make-up of the electronic states", "method": {"name": "r²SCAN, with Löwdin's projections of the states", "program": "our DFT code", "known_error": "In our tests on 61 crystals, our DFT code and VASP agreed within 0.05 eV on a centre and 1 point on a share nine times in ten, but another choice of orbitals often changes a share by 10 to 60% of itself, and typically moves a centre by 0.1 eV, or by 0.3 for an early metal's d and 0.7 for a metal's p."}, "notes": ["Our DFT code projects the states on free atoms' orbitals, made orthogonal by Löwdin's method, and our own script averages over energy, so counts and shares are approximate.", "A shell's centre is the mean energy of the middle 80% of its filled states, over all its element's atoms, and its marks are the means around their 10% and 90% points. Its count includes its share of the bonds, so a formally empty shell has one too.", "Energies are from the Fermi level, and states are counted down to −12 eV, or −17 for Zr 4d, In 5s and In 5p. A shell may have gaps between its marks, so its centre is a mean and needn't be a level. Weight in a distant band can pull a mark far out, and the centre too.", "Densities of states are of both spins, and are converged to about 5%, except beside narrow peaks and in dips. Those at the Fermi level are averaged over about 0.1 eV, so beside a steep edge they take in its tail.", "The rest of the states lies in shells that aren't named, such as most elements' outer s, or in no orbital, as between the atoms. Most metals' empty p shells aren't projected on, so their neighbours' counts and shares take in part of that weight.", "These states are calculated without spin–orbit coupling, which would split In 5p."], "values": {"filled_shells": {"Zr 4d": {"electrons_per_atom": 2.9, "centre_eV": -2.73, "lower_mark_eV": -4.2, "upper_mark_eV": -1.0}, "Ru 4d": {"electrons_per_atom": 7.4, "centre_eV": -2.4, "lower_mark_eV": -3.9, "upper_mark_eV": -1.0}, "In 5s": {"electrons_per_atom": 1.0, "centre_eV": -6.47, "lower_mark_eV": -8.5, "upper_mark_eV": -2.8}, "In 5p": {"electrons_per_atom": 2.1, "centre_eV": -3.44, "lower_mark_eV": -6.7, "upper_mark_eV": -1.0}}, "states_at_the_fermi_level_per_eV_per_atom": 0.22, "mean_states_per_eV_per_atom_in_ranges_from_the_fermi_level": {"−1.5 to 0 eV": 0.81, "−0.3 to 0 eV": 0.26, "0 to 0.3 eV": 0.23, "0 to 1.5 eV": 0.65}, "shares_at_the_fermi_level_percent": {"Ru 4d": 42, "Zr 4d": 27, "In 5p": 7, "the rest": 24}, "states_at_the_fermi_level_per_eV_per_atom_of_its_element": {"Zr 4d": 0.15, "Ru 4d": 0.19, "In 5s": 0.005, "In 5p": 0.16}}, "structure": {"cell": {"a": 3.262, "c": 16.134}, "sites": [["Zr", "2g", 0, 0, 0.1018], ["Zr", "2g", 0, 0, 0.3056], ["Ru", "1c", 0.5, 0.5, 0], ["Ru", "2h", 0.5, 0.5, 0.1998], ["Ru", "2h", 0.5, 0.5, 0.3979], ["In", "1b", 0, 0, 0.5]], "relaxed_in": "r²SCAN", "starting_structure": "a calculated one from the Open Quantum Materials Database"}, "ground_state": {"method": "r²SCAN", "program": "our DFT code", "energy_above_hull_meV_per_atom": 23, "magnetic_order": "none"}, "notes_on_the_results": {"notes": ["Within 1.5 eV of the Fermi level the density of states, per eV and atom and averaged over about 0.1 eV, is highest (1.56) at −1.15 eV. Within 1.5 eV of the Fermi level it is lowest (0.20) at +0.40 eV."]}, "run_times": {"this_property": ["Our DFT code, r²SCAN single point with density of states (10 atoms, 363 k-points, 1,600-point k-mesh for the density of states): 16 s on 16 vCPUs (AMD EPYC)."]}}